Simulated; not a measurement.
{"formula": "Ca2TiO4", "space_group": "I4/mmm", "property": "surface energy and band edges", "of": {"face": "(1 0 3)", "termination": "half a plane of O, with Ca at 1.21 Å beneath it as cut"}, "method": {"name": "r²SCAN on a slab, with HSE06 for the band edges that are marked so", "program": "dft", "known_error": "In our tests on ten faces, ionisation energies were on average 0.4 eV off in HSE06 and 0.8 in r²SCAN, and up to 1.1 and 1.7 too low (MgO), and seven faces' affinities 0.3 and 0.4 eV off on average, and up to 0.9 and 1.2; the surface energy is untested."}, "notes": ["The band edges are the crystal's own, and leave out the face's states in the gap.", "The cut leaves half of one plane on each side, and a face that ends in a whole plane can have very different values.", "The cut breaks 28.6 Ca–O (2.24 to 2.71 Å) and 6.3 Ti–O (1.91 to 1.97 Å) bonds per nm², for the two new faces together.", "The slab is bare and stoichiometric. A learned potential (PET-OMat) chose its cut and starting positions, from which r²SCAN relaxed it, with its middle held. A reconstruction may have been missed.", "The remaining notes are on the crystal's structure and ground state.", "The gap in r²SCAN is typically 20 to 30% too narrow, by our tests."], "caution": "Some of these results are doubtful; see the notes after them.", "structure": {"cell": {"a": 3.817, "c": 11.887}, "sites": [["Ca", "4e", 0, 0, 0.3538], ["Ti", "2a", 0, 0, 0], ["O", "4c", 0, 0.5, 0], ["O", "4e", 0, 0, 0.1657]], "relaxed_in": "r²SCAN", "starting_structure": "a calculated one from the Materials Project", "slab": {"atoms": 84, "thickness_A": 16.5, "surface_cell": {"a": 7.63, "b": 8.47, "gamma": 103.0}}}, "values": {"surface_energy_J_per_m2": null, "ionisation_energy_eV": 6.43, "electron_affinity_eV": 4.08, "ionisation_energy_hse06_eV": 7.1, "electron_affinity_hse06_eV": 3.67, "gap_at_face_eV": 1.73, "filled_surface_states_above_valence_top_eV": 0.62, "tensile_surface_stress_averaged_over_directions_N_per_m": -0.1, "outer_atoms_move_out_from_slab_middle_A": {"O": {"least": -0.66, "greatest": -0.41}}}, "ground_state": {"method": "r²SCAN", "program": "dft", "energy_above_hull_meV_per_atom": 43, "magnetic_order": "none"}, "notes_on_the_results": {"notes": ["Relaxed in a learned potential, the crystal would itself distort in this face's cell. That may have lowered the surface energy by up to 0.14 J/m², so it isn't given as a value. The slab's free planes may have distorted too, so its other values are less sure.", "The surface stress isn't converged with thickness: a thinner slab gives 0.4 N/m.", "The remaining notes are on the crystal's structure and ground state.", "The crystal lies 43 meV per atom above another structure of this formula, one built by analogy with a form of Ca₂GeO₄, in space group Pnma."]}, "run_times": {"this_property": ["The learned potential PET-OMat, first guess at the structure, which DFT may not use (7 atoms): 11 s on 4 vCPUs (AMD EPYC).", "The learned potential PET-OMat, screening and relaxations of candidate slabs, 4 runs (at most 128 atoms): from 73 s (1 face) to 5.6 min (13 faces) on 16 vCPUs, summing to 10 min.", "r²SCAN relaxation in a fixed cell, 6 runs (cell with vacuum): from 24 s (56 atoms, 6 k-points, 5 steps) to 2.2 min (84 atoms, 6 k-points, 9 steps) on 16 vCPUs (Intel Xeon), summing to 6.7 min.", "r²SCAN single point, 7 runs (cell with vacuum): from 14 s (42 atoms, 8 k-points) to 56 s (56 atoms, 18 k-points) on 16 vCPUs, summing to 3.4 min.", "r²SCAN single point, 5 runs: from 8 s (14 atoms, 90 k-points) to 2.0 min (42 atoms, 12 k-points, cell with vacuum) on 4 vCPUs, summing to 3.5 min.", "r²SCAN single point with band energies, 3 runs (cell with vacuum): from 92 s (63 atoms, 12 k-points, bands at 21 k-points) to 2.3 min (56 atoms, 18 k-points, bands at 35 k-points) on 16 vCPUs (Intel Xeon), summing to 5.5 min.", "r²SCAN single point with band energies, 2 runs (7 atoms, bands at 1 k-point): 5 s (147 k-points) and 5 s (72 k-points) on 4 vCPUs (Intel Xeon).", "HSE06 single point with band energies (7 atoms, 147 k-points, bands at 2 k-points): 32 s on 16 vCPUs (Intel Xeon).", "HSE06 single point, 3 runs (cell with vacuum): from 87 s to 2.6 min (both of those: 42 atoms, 8 k-points) on 16 vCPUs (Intel Xeon), summing to 5.8 min.", "Together these used 8.8 vCPU-hours.", "These runs were for 3 cuts of its faces together."]}}